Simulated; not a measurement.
{"material": "amorphous SiO₂/largely crystalline HfO₂ with an oxide layer of 75% Zr and 25% Al", "family": "dipole layers between amorphous silica and largely crystalline hafnia", "design": {"dopant": "Zr", "codopant": "Al", "share": 25}, "added_cations_1e14_per_cm2": {"Al": 1.81, "Zr": 5.44}, "method": "Learned potentials made this structure. NEP89 quenched the two films, and PET-MAD relaxed them, and then, with every mass set to 25 u, melted the middle of the stack at 5000 K, held it at 3200 K for 4.5 ps, cooled it to 1400 K in 9 ps and then to 100 K, and relaxed it. r²SCAN at 500 eV (PAW, Γ point, dipole correction) then relaxed it for up to 12 steps, towards 0.12 eV/Å. Atoms tagged 0 stayed where the potentials put them, and those tagged 2 moved as one body. The undoped stacks' and crystalline oxides' values were calculated beforehand in the DFT code, with the same PAW files. A threshold shift is the vacuum step of a blank, which is the same stack with a layer of HfO₂, less this stack's.", "check_against_measurements": "This method missed its check: for six elements, differences between mean shifts were 0.32 V off, where 0.25 was allowed and predicting no change gives 0.44. That supports a large change's direction, and not its size. The other quantities are unchecked. Measured with Al alone, in other stacks: +40 mV for each 10¹⁴/cm² (Suarez-Segovia et al., IEEE Electron Device Letters), and +0.12 V for 0.56 nm of its oxide (Zheng et al., IEEE Transactions on Electron Devices, 2022). No measured shift was compared for Zr.", "limits": "There is no silicon channel, gate metal or fixed charge, and the layer was put at the interface by hand. The potentials have no explicit long-range electrostatics. PET-MAD's energies favour large dipoles more than r²SCAN's do, so it probably exaggerates differences between layers. The slab's free faces can set its gap. The melt's height is fixed by an assumed volume for each oxide, which the added thickness mostly repeats.", "note": "This is one small glass. Its step scatters from glass to glass by 0.6 to 1.2 V, depending on the layer, so only the mean of many is a prediction. A state's shares are as the DFT code divides it among the atoms, and another division would give other shares.", "zero_of_the_shifts": "The blank only adds HfO₂ to HfO₂, which should shift nothing, yet its vacuum step lies 0.26 ± 0.05 V from that of the stack with no layer, for an unknown cause. So the zero of these shifts is unsure by about that much, and those from the blank were mostly more negative than the measured ones. This layer's mean shift is negative from the blank and positive from the stack with no layer, so the calculation doesn't show which way it moves a threshold.", "threshold_shift_of_all_cells_V": {"mean": -0.049, "standard_error": 0.066, "cells": 128, "mean_from_the_stack_with_no_layer": 0.216}, "r2SCAN": {"vacuum_step_hafnia_less_silica_eV": -0.223, "slab_gap_eV": 3.472, "highest_filled_state_shares": {"O": 0.94, "Si": 0.0, "Hf": 0.06, "Zr": 0.0, "Al": 0.0}, "lowest_empty_state_shares": {"O": 0.31, "Si": 0.02, "Hf": 0.02, "Zr": 0.65, "Al": 0.01}, "threshold_shift_V": -0.551, "largest_force_left_eV_per_angstrom": 0.115, "dopants": {"Al": {"effective_coordination_number": 3.93, "oxygen_bond_angstrom": 1.748, "share_of_its_oxygens_on_Si": 0.5, "share_of_its_oxygens_on_Hf": 0.38}, "Zr": {"effective_coordination_number": 4.68, "oxygen_bond_angstrom": 2.037, "share_of_its_oxygens_on_Si": 0.32, "share_of_its_oxygens_on_Hf": 0.5}}, "Si_O_Si_bridges": 43, "oxygens_on_one_Si": 10, "O_O_bonds": 0}, "structure_from_the_learned_potentials": {"cell_angstrom": [10.5, 10.5, 29.0], "elements": "O O O O O O Si O O O O Si O Si O O O O O O Si Si O O O Si O O Si Si O O Si O O O Si Si O O O Si O Si O Si O O O O O Si Si Si O O Si Si O Si O Si O Si O O O Si O O O Si O O O Hf O O O Hf Hf Hf O O O Hf Hf O O O O O O O O O O O Hf O O Hf O Hf O Hf O O Hf Hf O O Hf O O Hf Hf Hf O O O O O Hf Hf Hf O O O O O O Hf O O O Hf Hf O O Hf Hf O O O Zr O O O Zr O Zr Zr O O O O Al Al Zr O O O Zr O O O", "tags": "10001101011011010100010001101011110100110100101110011000110110110010001012112222121121221212222111111221211221212112211222212111121221121112221211111111111111111111111", "positions_angstrom": [[2.978, 6.727, 14.722], [0.661, 9.747, 8.176], [6.392, 0.08, 5.911], [7.056, 6.276, 7.801], [4.896, 1.495, 12.308], [6.574, 4.579, 9.757], [3.548, 4.322, 8.423], [0.53, 4.288, 9.906], [1.014, 5.761, 5.553], [1.241, 9.627, 10.686], [5.404, 9.736, 13.539], [2.032, 4.522, 5.852], [3.021, 7.69, 10.76], [7.211, 9.426, 9.905], [0.21, 8.219, 6.058], [8.514, 2.33, 9.481], [8.786, 9.761, 6.901], [5.324, 6.428, 11.086], [6.623, 9.384, 8.326], [3.448, 2.837, 9.07], [7.683, 5.137, 8.732], [5.007, 10.309, 12.108], [4.848, 4.446, 7.454], [6.923, 8.059, 5.976], [3.56, 4.6, 5.2], [10.399, 5.791, 9.516], [6.087, 4.063, 12.236], [0.083, 6.417, 7.965], [1.471, 0.016, 9.358], [8.781, 2.547, 7.926], [7.871, 8.012, 10.348], [3.241, 5.585, 12.353], [2.313, 8.861, 11.628], [3.41, 10.04, 11.922], [0.452, 0.403, 5.798], [4.133, 1.468, 14.993], [10.4, 6.648, 6.354], [6.131, 1.59, 6.479], [5.366, 5.788, 14.086], [10.39, 6.854, 10.804], [1.228, 3.154, 5.403], [3.807, 5.598, 13.9], [7.602, 1.926, 7.038], [0.953, 1.858, 6.364], [3.442, 5.366, 9.643], [5.069, 4.354, 5.847], [8.804, 5.658, 9.705], [5.931, 9.849, 10.859], [7.582, 1.572, 11.964], [2.431, 1.623, 6.974], [10.278, 2.245, 7.418], [0.778, 2.801, 10.652], [8.66, 1.447, 10.822], [3.51, 1.493, 8.166], [5.62, 2.829, 5.527], [5.017, 1.381, 7.632], [8.807, 7.16, 11.406], [6.431, 5.263, 11.226], [8.871, 6.285, 5.868], [3.724, 6.258, 10.958], [1.034, 1.572, 9.604], [7.275, 6.494, 6.209], [8.988, 7.884, 12.825], [1.836, 7.9, 14.588], [2.263, 4.556, 7.464], [8.531, 4.134, 7.794], [8.468, 10.45, 10.189], [10.399, 9.663, 6.731], [6.222, 5.468, 5.454], [3.064, 0.186, 8.975], [1.71, 8.27, 12.986], [7.186, 9.444, 6.79], [1.008, 3.946, 19.004], [4.095, 10.263, 23.787], [2.89, 9.489, 18.864], [9.366, 7.553, 19.631], [9.332, 2.616, 21.786], [7.592, 7.823, 23.742], [7.597, 10.266, 23.79], [5.843, 3.864, 23.37], [5.894, 7.884, 19.732], [7.594, 1.206, 22.265], [0.463, 7.233, 15.158], [8.28, 0.979, 17.672], [4.093, 2.57, 23.737], [0.829, 5.299, 17.658], [4.098, 6.45, 22.264], [9.344, 0.086, 21.976], [2.13, 9.301, 15.348], [4.092, 5.014, 23.795], [0.584, 6.56, 20.153], [2.338, 2.61, 21.785], [0.598, 5.01, 23.8], [9.34, 7.864, 21.784], [5.846, 0.087, 21.973], [5.83, 6.818, 18.029], [2.282, 6.709, 18.105], [7.818, 6.357, 15.4], [2.317, 2.626, 19.612], [2.786, 4.499, 17.045], [0.304, 0.332, 17.509], [5.847, 9.115, 23.362], [5.84, 2.614, 21.782], [4.079, 5.571, 18.241], [7.593, 5.015, 23.799], [9.721, 0.323, 19.13], [6.888, 0.392, 15.508], [0.588, 2.568, 23.74], [9.342, 3.865, 23.374], [6.087, 2.64, 19.624], [5.846, 5.334, 21.98], [7.042, 4.221, 18.964], [7.594, 6.454, 22.27], [4.092, 6.922, 20.04], [7.556, 1.426, 20.144], [2.348, 9.112, 23.363], [0.598, 6.448, 22.267], [7.073, 9.86, 17.364], [5.32, 4.636, 16.858], [2.354, 7.859, 21.778], [7.587, 2.572, 23.743], [4.102, 7.821, 23.735], [9.346, 5.338, 21.988], [2.068, 7.973, 19.699], [4.094, 1.201, 22.262], [7.406, 5.512, 17.511], [7.543, 6.782, 20.144], [8.313, 9.212, 19.069], [0.296, 9.049, 19.587], [0.603, 7.818, 23.734], [1.492, 1.815, 14.286], [2.346, 5.332, 21.977], [9.345, 9.117, 23.368], [0.712, 1.35, 20.107], [9.365, 6.17, 18.038], [0.596, 10.259, 23.793], [7.785, 2.073, 16.06], [4.149, 0.275, 18.259], [4.16, 1.4, 20.065], [2.342, 0.084, 21.974], [0.593, 1.2, 22.267], [2.344, 3.864, 23.37], [2.891, 1.849, 17.723], [5.847, 7.863, 21.778], [5.59, 1.96, 17.66], [4.104, 3.076, 16.459], [9.599, 1.919, 15.309], [9.015, 4.254, 13.532], [1.944, 2.941, 11.778], [3.129, 2.295, 13.292], [4.048, 3.977, 19.431], [9.108, 7.942, 14.835], [7.218, 4.885, 14.256], [6.584, 2.83, 14.439], [9.861, 9.794, 14.765], [7.737, 5.943, 11.92], [8.094, 8.542, 16.492], [6.368, 2.426, 12.746], [5.214, 0.029, 15.076], [0.722, 0.275, 15.616], [10.011, 2.143, 11.485], [7.876, 4.05, 16.24], [0.36, 4.45, 15.94], [10.496, 3.405, 14.398], [5.763, 9.709, 19.049], [3.447, 3.999, 14.355], [4.976, 9.8, 16.651]]}, "structure_after_r2SCAN": {"cell_angstrom": [10.5, 10.5, 29.0], "elements": "O O O O O O Si O O O O Si O Si O O O O O O Si Si O O O Si O O Si Si O O Si O O O Si Si O O O Si O Si O Si O O O O O Si Si Si O O Si Si O Si O Si O Si O O O Si O O O Si O O O Hf O O O Hf Hf Hf O O O Hf Hf O O O O O O O O O O O Hf O O Hf O Hf O Hf O O Hf Hf O O Hf O O Hf Hf Hf O O O O O Hf Hf Hf O O O O O O Hf O O O Hf Hf O O Hf Hf O O O Zr O O O Zr O Zr Zr O O O O Al Al Zr O O O Zr O O O", "tags": "10001101011011010100010001101011110100110100101110011000110110110010001012112222121121221212222111111221211221212112211222212111121221121112221211111111111111111111111", "positions_angstrom": [[3.185, 6.814, 14.661], [0.661, 9.747, 8.176], [6.392, 0.08, 5.911], [7.056, 6.276, 7.801], [4.978, 1.527, 12.177], [6.579, 4.575, 9.743], [3.548, 4.322, 8.423], [0.521, 4.281, 9.841], [1.014, 5.761, 5.553], [1.24, 9.661, 10.701], [5.495, 9.753, 13.423], [2.032, 4.522, 5.852], [3.043, 7.764, 10.665], [7.25, 9.437, 9.883], [0.21, 8.219, 6.058], [8.541, 2.342, 9.487], [8.786, 9.761, 6.901], [5.352, 6.488, 10.958], [6.623, 9.384, 8.326], [3.448, 2.837, 9.07], [7.683, 5.137, 8.732], [5.052, 10.345, 12.024], [4.848, 4.446, 7.454], [6.923, 8.059, 5.976], [3.56, 4.6, 5.2], [10.402, 5.784, 9.497], [6.047, 4.08, 12.162], [0.083, 6.417, 7.965], [1.47, 0.02, 9.358], [8.781, 2.547, 7.926], [7.928, 8.036, 10.311], [3.283, 5.696, 12.276], [2.353, 8.898, 11.6], [3.45, 10.082, 11.866], [0.452, 0.403, 5.798], [4.289, 1.522, 14.811], [10.4, 6.648, 6.354], [6.131, 1.59, 6.479], [5.514, 5.981, 13.838], [10.429, 6.837, 10.77], [1.228, 3.154, 5.403], [3.959, 5.697, 13.776], [7.602, 1.926, 7.038], [0.953, 1.858, 6.364], [3.425, 5.395, 9.604], [5.069, 4.354, 5.847], [8.807, 5.671, 9.693], [5.949, 9.869, 10.773], [7.642, 1.598, 11.993], [2.431, 1.623, 6.974], [10.278, 2.245, 7.418], [0.802, 2.828, 10.611], [8.693, 1.46, 10.832], [3.51, 1.493, 8.166], [5.62, 2.829, 5.527], [5.017, 1.381, 7.632], [8.843, 7.164, 11.371], [6.422, 5.302, 11.198], [8.871, 6.285, 5.868], [3.751, 6.338, 10.872], [1.046, 1.582, 9.584], [7.275, 6.494, 6.209], [9.112, 7.874, 12.773], [2.046, 7.988, 14.575], [2.263, 4.556, 7.464], [8.531, 4.134, 7.794], [8.495, 10.473, 10.176], [10.399, 9.663, 6.731], [6.222, 5.468, 5.454], [3.064, 0.186, 8.975], [1.8, 8.281, 12.967], [7.186, 9.444, 6.79], [1.304, 4.144, 18.529], [4.393, 10.46, 23.512], [3.086, 9.725, 18.674], [9.671, 7.68, 19.345], [9.63, 2.814, 21.51], [7.89, 8.02, 23.466], [7.895, 10.463, 23.515], [6.141, 4.061, 23.094], [6.214, 8.039, 19.474], [7.892, 1.403, 21.989], [0.728, 7.292, 15.265], [8.504, 1.056, 17.459], [4.391, 2.767, 23.462], [1.159, 5.46, 17.106], [4.396, 6.648, 21.988], [9.642, 0.284, 21.701], [2.357, 9.413, 15.259], [4.39, 5.211, 23.52], [0.882, 6.745, 19.915], [2.636, 2.807, 21.509], [0.896, 5.207, 23.524], [9.638, 8.061, 21.509], [6.144, 0.284, 21.697], [6.139, 6.98, 17.768], [2.563, 6.877, 17.792], [8.02, 6.438, 15.243], [2.538, 2.839, 19.303], [3.121, 4.695, 16.676], [0.499, 0.526, 17.329], [6.145, 9.312, 23.087], [6.138, 2.811, 21.506], [4.371, 5.771, 17.921], [7.891, 5.212, 23.524], [9.924, 0.472, 18.968], [7.087, 0.464, 15.298], [0.886, 2.765, 23.465], [9.64, 4.062, 23.099], [6.361, 2.785, 19.38], [6.144, 5.532, 21.704], [7.305, 4.358, 18.742], [7.892, 6.651, 21.994], [4.384, 7.102, 19.745], [7.865, 1.594, 19.872], [2.646, 9.309, 23.087], [0.896, 6.645, 21.992], [7.302, 9.96, 17.169], [5.655, 4.821, 16.528], [2.652, 8.056, 21.502], [7.885, 2.769, 23.467], [4.4, 8.018, 23.46], [9.644, 5.535, 21.712], [2.351, 8.11, 19.413], [4.392, 1.398, 21.987], [7.737, 5.662, 17.323], [7.85, 6.894, 19.857], [8.508, 9.335, 18.901], [0.543, 9.199, 19.298], [0.901, 8.015, 23.459], [1.64, 1.834, 14.103], [2.644, 5.529, 21.702], [9.643, 9.314, 23.092], [0.974, 1.558, 19.834], [9.712, 6.303, 17.734], [0.894, 10.456, 23.518], [7.926, 2.179, 15.925], [4.377, 0.437, 18.049], [4.449, 1.603, 19.796], [2.64, 0.281, 21.698], [0.891, 1.397, 21.992], [2.642, 4.061, 23.094], [3.185, 2.041, 17.462], [6.145, 8.06, 21.502], [5.919, 2.111, 17.377], [4.443, 3.228, 16.197], [9.724, 1.959, 15.085], [8.95, 4.207, 13.322], [1.942, 3.056, 11.736], [3.262, 2.371, 13.174], [4.323, 4.164, 19.079], [9.356, 7.984, 14.77], [7.284, 4.98, 14.184], [6.548, 2.956, 14.426], [10.095, 9.81, 14.6], [7.725, 5.996, 11.883], [8.343, 8.582, 16.394], [6.416, 2.484, 12.724], [5.39, 0.098, 14.928], [0.904, 0.377, 15.46], [10.059, 2.156, 11.482], [8.169, 4.145, 16.082], [0.669, 4.499, 15.424], [10.549, 3.369, 14.014], [5.994, 9.874, 18.844], [3.694, 4.078, 14.171], [5.193, 9.88, 16.491]]}, "run_times": ["melt and quench of 2 cells with the learned potential PET-MAD, 64 runs (167 atoms): 2,811 to 7,148 s each on 4 vCPUs (AMD EPYC, Intel Xeon).", "r²SCAN relaxation, 128 runs (167 atoms): 130 to 963 s each on 16 vCPUs (AMD EPYC, Intel Xeon).", "HSE06 single point, 4 runs (167 atoms): 444 to 1,041 s each on 16 vCPUs (AMD EPYC, Intel Xeon)."]}